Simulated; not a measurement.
{"series": "Hyperfine couplings: added H atoms in amorphous In–Ga–Zn oxide (In:Ga:Zn = 5:1:6)", "what_changes": "the site", "about": "These values are gathered from the members' own records, and the series may have further members that aren't given here. A pair of members is compared in the methods that have both. The methods disagree on it if two put it in opposite orders, each by more than any stated margin, and it's otherwise too close to tell if one is within that margin. Signs are counted likewise. A percentage is null where the mean size is within the margin. Agreement between methods doesn't show that they're right.", "quantities": [{"quantity": "the standard deviation of the whole ESR pattern at charge 0 (with a neutral H atom or a hole on O), in mT", "methods_and_checks": ["Plane-wave PAW DFT in VASP 6.6.1, with the potentials In_d, Ga_d_GW, Zn, O and H, at 450 eV, in a periodic amorphous cell of about 72 metal atoms, made self-consistent at the one k-point (¼, ¼, ¼). Each run begins with a rough one in PBEsol, which in a charged cell gives a BRMIX warning, as it starts from neutral atoms. Every run is a single point at a structure that r²SCAN relaxed in our DFT code, in a cell that a learned potential had quenched. A defect's structure is a minimum from a search about one site. It needn't be the lowest there, nor its charge the stable one. Its O are matched to the perfect film's by the least movement, which also names any vacant site, and a distance from the defect is from the nearest of that site and its H. r²SCAN and LAK are meta-GGAs, and HSE06 is a screened hybrid. A hyperfine coupling, as ESR or ENDOR sees it, is between the cell's one unpaired electron and a nucleus, with the atoms at rest, scalar relativity and no spin–orbit coupling. It has an isotropic (Fermi contact) part and a dipolar one, and its principal values include both. The core's polarisation is included for O, and left out for the metals. The nuclear g-factors are 5.586 for ¹H, −0.758 for ¹⁷O, 1.231 for ¹¹⁵In, 1.344 for ⁶⁹Ga and 0.350 for ⁶⁷Zn, from PySCF's table. An atom's spin is that within its own sphere, so the atoms' spins add up to less than one, and H's small sphere holds only about 37% of a neutral H atom's. The spread is the share of the atoms over which the spin lies, by the participation ratio of their spins' sizes. The pattern's standard deviation is that in field of all the ESR lines together, resolved splittings included, from the couplings of all the cell's In, Ga and H, taken as those isotopes, over all directions, at a g of 2 and in a much greater field. It isn't one line's width, and where one nucleus gives most of it, ESR may see separate lines. In, Ga and Zn count as bonded to O within 2.65, 2.35 and 2.5 Å, and to H within 2.45, 2.2 and 2.25, and H to O within 1.3. Such a form is almost never the stable one, and many sites have none. In eight small radicals in r²SCAN, each element's largest principal values were on average within 3% of those of PySCF with all electrons. In another, whose spin lies in a p orbital of O, r²SCAN's isotropic part there was 50% too large, and HSE06's 4%. At a Zn with spin in its d shell, the core's term that is left out can exceed the isotropic coupling. In six defects' cells in r²SCAN, four k-points moved the largest isotropic coupling by at most 3%, though in three the gap closed, so a larger cell, which wasn't tried, might not hold the electron so. LAK's and HSE06's values are at r²SCAN's structure, and would differ at their own. No second code has repeated a film. Against the largest principal values at ten nuclei, of interstitial Zn in ZnSe, H in CaF₂, muonium in MgO and the radicals ZnH, GaO and InO, HSE06's median miss was 5%, with eight within 30%, which passes our bars of 15% and three quarters. r²SCAN's was 5%, and LAK's 6%. But the only Ga and In among them, in GaO and InO, were 46 and 68% too small in HSE06, 30 and 44% in r²SCAN, and 10 and 12% in LAK. We found no measured coupling of a vacancy, or in a film."], "members": [{"member": "cell 1, site 138", "r²SCAN": 17.9, "LAK": 18.2, "HSE06": 17.7}, {"member": "cell 2, site 109", "note": "Its form relaxes to another structure in HSE06, and ionises."}, {"member": "cell 2, site 112", "note": "Its form relaxes to another structure in HSE06, and ionises."}, {"member": "cell 2, site 133", "note": "Its form relaxes to another structure in HSE06, and ionises."}, {"member": "cell 3, site 73", "note": "Its form relaxes to another structure in HSE06, and ionises.", "LAK": 12.4, "HSE06": 16.2}, {"member": "cell 4, site 100", "note": "Its form relaxes to another structure in HSE06, and ionises.", "r²SCAN": 19.0, "LAK": 19.6, "HSE06": 20.1}, {"member": "cell 4, site 151", "note": "Its form relaxes to another structure in HSE06, and ionises.", "r²SCAN": 23.8, "LAK": 22.5, "HSE06": 27.1}, {"member": "cell 5, site 156", "note": "Its form relaxes to another structure in HSE06, and ionises.", "r²SCAN": 14.1, "LAK": 13.6, "HSE06": 16.2}, {"member": "cell 6, site 82", "note": "Its form relaxes to another structure in HSE06, and ionises."}, {"member": "cell 7, site 100", "note": "Its form relaxes to another structure in HSE06, and ionises."}]}, {"quantity": "¹H's isotropic coupling at an H that isn't a hydroxyl's at charge 0 (with a neutral H atom or a hole on O), in MHz", "methods_and_checks": ["Plane-wave PAW DFT in VASP 6.6.1, with the potentials In_d, Ga_d_GW, Zn, O and H, at 450 eV, in a periodic amorphous cell of about 72 metal atoms, made self-consistent at the one k-point (¼, ¼, ¼). Each run begins with a rough one in PBEsol, which in a charged cell gives a BRMIX warning, as it starts from neutral atoms. Every run is a single point at a structure that r²SCAN relaxed in our DFT code, in a cell that a learned potential had quenched. A defect's structure is a minimum from a search about one site. It needn't be the lowest there, nor its charge the stable one. Its O are matched to the perfect film's by the least movement, which also names any vacant site, and a distance from the defect is from the nearest of that site and its H. r²SCAN and LAK are meta-GGAs, and HSE06 is a screened hybrid. A hyperfine coupling, as ESR or ENDOR sees it, is between the cell's one unpaired electron and a nucleus, with the atoms at rest, scalar relativity and no spin–orbit coupling. It has an isotropic (Fermi contact) part and a dipolar one, and its principal values include both. The core's polarisation is included for O, and left out for the metals. The nuclear g-factors are 5.586 for ¹H, −0.758 for ¹⁷O, 1.231 for ¹¹⁵In, 1.344 for ⁶⁹Ga and 0.350 for ⁶⁷Zn, from PySCF's table. An atom's spin is that within its own sphere, so the atoms' spins add up to less than one, and H's small sphere holds only about 37% of a neutral H atom's. The spread is the share of the atoms over which the spin lies, by the participation ratio of their spins' sizes. The pattern's standard deviation is that in field of all the ESR lines together, resolved splittings included, from the couplings of all the cell's In, Ga and H, taken as those isotopes, over all directions, at a g of 2 and in a much greater field. It isn't one line's width, and where one nucleus gives most of it, ESR may see separate lines. In, Ga and Zn count as bonded to O within 2.65, 2.35 and 2.5 Å, and to H within 2.45, 2.2 and 2.25, and H to O within 1.3. Such a form is almost never the stable one, and many sites have none. In eight small radicals in r²SCAN, each element's largest principal values were on average within 3% of those of PySCF with all electrons. In another, whose spin lies in a p orbital of O, r²SCAN's isotropic part there was 50% too large, and HSE06's 4%. At a Zn with spin in its d shell, the core's term that is left out can exceed the isotropic coupling. In six defects' cells in r²SCAN, four k-points moved the largest isotropic coupling by at most 3%, though in three the gap closed, so a larger cell, which wasn't tried, might not hold the electron so. LAK's and HSE06's values are at r²SCAN's structure, and would differ at their own. No second code has repeated a film. Against the largest principal values at ten nuclei, of interstitial Zn in ZnSe, H in CaF₂, muonium in MgO and the radicals ZnH, GaO and InO, HSE06's median miss was 5%, with eight within 30%, which passes our bars of 15% and three quarters. r²SCAN's was 5%, and LAK's 6%. But the only Ga and In among them, in GaO and InO, were 46 and 68% too small in HSE06, 30 and 44% in r²SCAN, and 10 and 12% in LAK. We found no measured coupling of a vacancy, or in a film."], "members": [{"r²SCAN": 897.0, "LAK": 899.0, "HSE06": 890.0}, {"note": "Its form relaxes to another structure in HSE06, and ionises."}, {"note": "Its form relaxes to another structure in HSE06, and ionises."}, {"note": "Its form relaxes to another structure in HSE06, and ionises."}, {"note": "Its form relaxes to another structure in HSE06, and ionises.", "r²SCAN": 467.0, "LAK": 440.0, "HSE06": 707.0}, {"note": "Its form relaxes to another structure in HSE06, and ionises.", "r²SCAN": 811.0, "LAK": 797.0, "HSE06": 875.0}, {"note": "Its form relaxes to another structure in HSE06, and ionises.", "r²SCAN": 754.0, "LAK": 730.0, "HSE06": 886.0}, {"note": "Its form relaxes to another structure in HSE06, and ionises.", "r²SCAN": 618.0, "LAK": 599.0, "HSE06": 744.0}, {"note": "Its form relaxes to another structure in HSE06, and ionises."}, {"note": "Its form relaxes to another structure in HSE06, and ionises."}]}, {"quantity": "⁶⁷Zn's isotropic coupling at the metal with the most spin at charge 0 (with a neutral H atom or a hole on O), in MHz", "methods_and_checks": ["Plane-wave PAW DFT in VASP 6.6.1, with the potentials In_d, Ga_d_GW, Zn, O and H, at 450 eV, in a periodic amorphous cell of about 72 metal atoms, made self-consistent at the one k-point (¼, ¼, ¼). Each run begins with a rough one in PBEsol, which in a charged cell gives a BRMIX warning, as it starts from neutral atoms. Every run is a single point at a structure that r²SCAN relaxed in our DFT code, in a cell that a learned potential had quenched. A defect's structure is a minimum from a search about one site. It needn't be the lowest there, nor its charge the stable one. Its O are matched to the perfect film's by the least movement, which also names any vacant site, and a distance from the defect is from the nearest of that site and its H. r²SCAN and LAK are meta-GGAs, and HSE06 is a screened hybrid. A hyperfine coupling, as ESR or ENDOR sees it, is between the cell's one unpaired electron and a nucleus, with the atoms at rest, scalar relativity and no spin–orbit coupling. It has an isotropic (Fermi contact) part and a dipolar one, and its principal values include both. The core's polarisation is included for O, and left out for the metals. The nuclear g-factors are 5.586 for ¹H, −0.758 for ¹⁷O, 1.231 for ¹¹⁵In, 1.344 for ⁶⁹Ga and 0.350 for ⁶⁷Zn, from PySCF's table. An atom's spin is that within its own sphere, so the atoms' spins add up to less than one, and H's small sphere holds only about 37% of a neutral H atom's. The spread is the share of the atoms over which the spin lies, by the participation ratio of their spins' sizes. The pattern's standard deviation is that in field of all the ESR lines together, resolved splittings included, from the couplings of all the cell's In, Ga and H, taken as those isotopes, over all directions, at a g of 2 and in a much greater field. It isn't one line's width, and where one nucleus gives most of it, ESR may see separate lines. In, Ga and Zn count as bonded to O within 2.65, 2.35 and 2.5 Å, and to H within 2.45, 2.2 and 2.25, and H to O within 1.3. Such a form is almost never the stable one, and many sites have none. In eight small radicals in r²SCAN, each element's largest principal values were on average within 3% of those of PySCF with all electrons. In another, whose spin lies in a p orbital of O, r²SCAN's isotropic part there was 50% too large, and HSE06's 4%. At a Zn with spin in its d shell, the core's term that is left out can exceed the isotropic coupling. In six defects' cells in r²SCAN, four k-points moved the largest isotropic coupling by at most 3%, though in three the gap closed, so a larger cell, which wasn't tried, might not hold the electron so. LAK's and HSE06's values are at r²SCAN's structure, and would differ at their own. No second code has repeated a film. Against the largest principal values at ten nuclei, of interstitial Zn in ZnSe, H in CaF₂, muonium in MgO and the radicals ZnH, GaO and InO, HSE06's median miss was 5%, with eight within 30%, which passes our bars of 15% and three quarters. r²SCAN's was 5%, and LAK's 6%. But the only Ga and In among them, in GaO and InO, were 46 and 68% too small in HSE06, 30 and 44% in r²SCAN, and 10 and 12% in LAK. We found no measured coupling of a vacancy, or in a film."], "members": [{"note": "Its form relaxes to another structure in HSE06, and ionises.", "r²SCAN": 5.0, "LAK": 5.0, "HSE06": 2.0}, {"note": "Its form relaxes to another structure in HSE06, and ionises."}, {"note": "Its form relaxes to another structure in HSE06, and ionises.", "r²SCAN": -56.0, "LAK": -52.0, "HSE06": -73.0}, {"member": "cell 3, site 73, Zn 67 (3 O and 1 H)", "note": "Its form relaxes to another structure in HSE06, and ionises.", "r²SCAN": -34.0, "LAK": -32.0, "HSE06": -52.0}, {"note": "Its form relaxes to another structure in HSE06, and ionises.", "HSE06": -81.0}, {"member": "cell 4, site 151, Zn 50 (4 O and 1 H)", "note": "Its form relaxes to another structure in HSE06, and ionises.", "r²SCAN": -60.0, "LAK": -60.0, "HSE06": -61.0}, {"member": "cell 5, site 156, Zn 71 (4 O and 1 H)", "note": "Its form relaxes to another structure in HSE06, and ionises.", "r²SCAN": -39.0, "LAK": -39.0, "HSE06": -46.0}, {"member": "cell 6, site 82, Zn 41 (4 O and 1 H)", "note": "Its form relaxes to another structure in HSE06, and ionises.", "r²SCAN": -41.0, "LAK": -40.0, "HSE06": -48.0}, {"note": "Its form relaxes to another structure in HSE06, and ionises.", "r²SCAN": -27.0, "HSE06": -31.0}]}]}